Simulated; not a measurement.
{"step": "N• + H₂ → N–H + H", "site": "a dangling bond on N, backed by two Si", "place": "3.5 Å into the amorphous Si₃N₄ from interface 2, Si(001) under Si₃N₄", "stack": "Si₃N₄ on Si(001)", "series": ["the step X• + H₂ → X–H + H (X is the site's own atom), at the dangling bonds in a stack of Si₃N₄ on Si(001)"], "model": "The clean cell has 253 atoms and is 11.5 × 11.5 Å in the plane. It repeats 19 Å of Si and 10 Å of amorphous Si₃N₄, with no vacuum. In the plane the Si has r²SCAN's lattice constant (a = 5.444 Å). The film is one small network of about 2.9 g/cm³, which stands in for the glass. 12% of its atoms are H, which its band edges and permittivity leave out. The channel's atoms with one, two and three bonds to N number 1, 6 and 2 at interface 1, and 2, 5 and 3 at interface 2. The cell has one twofold N atom and one fourfold N atom. The cell is one of 48 networks that were annealed by switching bonds under a model of springs, with 18 H atoms on chosen sorts of site. The learned potential PET-MAD relaxed the lowest, and r²SCAN chose among eight for a low energy, a clean gap, a small field in the channel and a usual density. The cell was aged until 47 anneals and pushes with PET-MAD proposed nothing that r²SCAN put 0.01 eV lower. r²SCAN then relaxed its atoms and its period. A real interface has many local structures, and this is only one.", "method": "Plane-wave PAW DFT in our DFT code, with waves that fade out about a cutoff of 510 eV and end at 561, the one k-point (¼, ¼, ¼) and 0.01 eV of Gaussian smearing. A model of springs sketched routes for this step, with its possible partners and the sides from which they meet. PET-MAD and another learned potential followed those, and proposed 4 routes. The meta-GGA r²SCAN took a single point at each one's top, and relaxed the ends of the lowest 3, with all atoms free in a fixed lattice. It ran a climbing-image nudged elastic band of five inner images on 2 of them, and the one with about the lowest top is given, with a preference for the named bonds and for low ends. The screened hybrid HSE06 then relaxed that route's ends and band again. The values in the double range-separated hybrid HISS and the long-range corrected hybrid LC-ωPBE are single points on HSE06's structures. The values in r²SCAN+rVV10 and the GGA RPBE are single points on r²SCAN's structures. The periodic images of each stage's fitted dipole are removed by this study's own model of layered dielectrics. Every functional's start, top and end were solved with a search for lower electronic states. This is one step at one site of one model, and another mechanism can be lower. The energies have no vibrations, tunnelling or temperature.", "known_errors": "Against 10 measured activation energies of H₂'s reaction with dangling bonds and of the H's loss, with zero-point terms, HSE06 was 0.35 eV off on average (16% of their size). That missed our marks, but beat predicting no change between like cases. The others' mean misses were: HISS 0.36 eV (17%), r²SCAN 0.39 eV (18%). At the Si and Ge of a channel, its barriers counted from H₂ in the gas were on average 0.33 eV too low (21%), and its energies to free an H atom 0.48 eV too high (18%). Some of the measured barriers count from H₂ dissolved in the oxide, which could move that first error by 0.1 eV (6%) either way. Those are all in Si, SiGe, SiC or SiO₂, and no other material's, passivant's or step's energy was checked. In 162 cases drawn at random, a wider search from another seed found a top over 0.1 eV lower in r²SCAN for 11, by up to 1.05 eV (65% of its barrier). In 124 cases, VASP's r²SCAN barrier on the same structures differed by 0.01 eV on average (0.9%). A site alone was relaxed once from the clean stack's structure, with no search for lower forms. ", "notes": ["In HSE06 and r²SCAN the H that is given off ends bonded to Si162, and not as a free atom.", "In HSE06, HISS, r²SCAN, r²SCAN+rVV10 and RPBE the start has a hole in the stack's own bands, or on atoms further from the site. Its energy then may depend on this thin cell, so no barrier or reaction energy uses it.", "In HSE06, HISS, r²SCAN, r²SCAN+rVV10 and RPBE the end has a hole in the stack's own bands, or on atoms further from the site. Its energy then may depend on this thin cell, so no barrier or reaction energy uses it.", "In LC-ωPBE the start has spin or a change of bonds elsewhere in the stack. Its energy then depends on this thin cell, so no barrier or reaction energy uses it.", "In LC-ωPBE the top has spin or a change of bonds elsewhere in the stack. Its energy then depends on this thin cell, so no barrier or reaction energy uses it.", "In LC-ωPBE the end has spin or a change of bonds elsewhere in the stack. Its energy then depends on this thin cell, so no barrier or reaction energy uses it."], "conventions": "The reaction energy is the end's less the start's. Each is this route's own local minimum, with the reactants or the products side by side, and their lowest form can lie well under it. Atoms keep their numbers in the clean stack, but for added ones and the site's own H, which follow those, and z runs across the layers. Each near atom is given in one periodic image, so a bond may cross the cell's edge. An IAO charge is an atom's charge in our DFT code's intrinsic atomic orbitals.", "bonds_in_HSE06": {"broken": ["Si162–N199", "H254–H255"], "formed": ["N147–H254", "Si162–H255"]}, "eV over the neutral dangling bond alone and H₂ in the gas": {"top": {"HSE06": 0.71, "HISS": 0.78}}, "eV over the neutral passivated site alone and a free H atom": {"top": {"HSE06": 1.03, "HISS": 1.2, "r²SCAN": 0.7, "r²SCAN+rVV10": 0.63, "RPBE": 0.85}}, "reaction_energy_between_the_separated_parts_eV": {"HSE06": -0.32, "HISS": -0.42, "LC-ωPBE": -0.48}, "paths": {"HSE06": {"distance_along_it_angstrom": [0.0, 1.05, 1.9, 3.0, 4.2, 5.58, 6.89], "uncorrected_energy_eV": [0.0, 0.07, 0.21, 0.04, -0.61, -0.67, -1.45], "lengths_angstrom": {"N147–H254": [3.36, 2.42, 2.1, 1.22, 1.02, 1.01, 1.01], "Si162–N199": [2.1, 2.09, 2.01, 1.97, 1.98, 2.03, 2.66], "Si162–H255": [3.54, 3.38, 2.82, 2.85, 3.08, 1.87, 1.46], "H254–H255": [0.74, 0.74, 0.75, 0.99, 2.24, 2.34, 2.36]}}, "r²SCAN": {"distance_along_it_angstrom": [0.0, 0.95, 1.76, 2.76, 3.88, 5.29, 6.51], "uncorrected_energy_eV": [0.0, 0.08, 0.06, 0.37, -0.31, -0.44, -1.23], "lengths_angstrom": {"N147–H254": [3.41, 2.54, 2.1, 1.47, 1.02, 1.02, 1.01], "Si162–N199": [2.09, 2.09, 2.07, 1.96, 1.98, 2.05, 2.63], "Si162–H255": [3.57, 3.41, 3.09, 2.86, 3.16, 1.76, 1.46], "H254–H255": [0.74, 0.73, 0.74, 0.83, 2.11, 2.14, 2.36]}}}, "hydrogen's_vibrations_in_r²SCAN": {"moving_atoms_with_all_others_held": ["H254", "H255"], "harmonic_modes_per_cm": {"start": [191, 456, 493, 533, 757, 4407], "top": ["417i", 416, 562, 901, 1016, 2616], "end": [591, 906, 1018, 1246, 2274, 3343], "H₂ in the gas": [4437]}, "zero_point_energy_to_add_eV": {"barrier": {"H": -0.082, "D": -0.058}, "top_over_H₂_in_the_gas": {"H": 0.07, "D": 0.05}, "reverse_barrier": {"H": -0.24, "D": -0.17}, "reaction_energy": {"H": 0.157, "D": 0.111}}}, "electrons_in_HSE06": {"gap of Si, eV": 1.13, "start": {"iao_charges": {"H254": -0.03, "H255": 0.01, "N147": -1.17}, "hirshfeld_spins": {"Si16": 0.07, "N247": 0.06, "Si9": 0.04, "Si17": 0.04}}, "top": {"iao_charges": {"H254": 0.0, "H255": 0.0, "N147": -1.01}, "hirshfeld_spins": {"N147": 0.31, "N145": 0.07}, "localised orbitals over the valence edge of Si": [{"eV": -0.29, "spin": "down", "filling": 1.0, "largest_shares": {"N147": 0.24, "N145": 0.04}}, {"eV": -0.19, "spin": "down", "filling": 0.0, "largest_shares": {"N147": 0.28, "N145": 0.06}}]}, "end": {"iao_charges": {"H254": 0.32, "H255": -0.18, "N147": -1.05}, "hirshfeld_spins": {"N247": 0.17, "Si16": 0.15, "Si9": 0.07, "Si17": 0.05}}}, "ends_in_HSE06": {"start": [{"atom": "H254", "bonds_angstrom": {"H255": 0.741}}, {"atom": "H255", "bonds_angstrom": {"H254": 0.741}}, {"atom": "N147", "bonds_angstrom": {"Si162": 1.606, "Si165": 1.629}, "bond_angles_degrees": [130.7]}], "end": [{"atom": "H254", "bonds_angstrom": {"N147": 1.013}}, {"atom": "H255", "bonds_angstrom": {"Si162": 1.462}}, {"atom": "N147", "bonds_angstrom": {"H254": 1.013, "Si165": 1.66, "Si162": 1.666}, "bond_angles_degrees": [105.1, 113.5, 138.1]}]}, "near_atoms_in_HSE06_angstrom": {"start": {"H255": [0.09, -0.36, -0.64], "H254": [0.49, -0.8, -0.19], "N149": [0.51, 1.47, -1.65], "H150": [0.04, 0.98, -2.41], "N236": [0.9, -1.65, 1.71], "H144": [0.36, -2.13, -1.68], "N147": [-1.87, 0.93, 1.47], "Si162": [-0.68, 1.88, 1.99], "N232": [-1.93, -2.0, 0.65], "Si176": [-0.69, -2.21, 1.78], "N231": [-2.0, -0.74, -2.11], "N253": [-0.09, 2.94, 0.74], "Si166": [-1.86, -2.19, -1.05], "Si159": [2.23, 1.36, -1.69], "N143": [-0.38, -2.82, -1.63], "N199": [0.87, 0.93, 3.05], "N233": [2.82, 1.65, -0.05], "Si189": [0.62, -0.83, 3.23], "N216": [3.11, -1.48, 0.15], "Si179": [2.24, -2.58, 1.23], "N241": [-0.96, -1.38, 3.36], "N204": [-3.77, 0.17, -0.18], "Si165": [-3.4, 1.29, 1.05], "N145": [-1.26, 2.67, 3.38], "H146": [-2.12, 2.22, 3.67], "N235": [-4.06, 2.91, 0.51], "N207": [-4.76, 0.51, 2.04]}, "top, those over 0.1 Å from the start": {"H255": [0.0, 0.0, 0.0], "H254": [-0.68, 0.02, 0.3], "H150": [0.04, 0.88, -2.35], "N147": [-1.96, 1.01, 1.63], "Si165": [-3.48, 1.34, 1.07]}, "end, those over 0.1 Å from the start": {"H255": [0.29, 0.82, 1.23], "H254": [-1.94, 0.1, 0.93], "H150": [-0.06, 0.77, -2.21], "N147": [-2.09, 1.03, 1.3], "Si162": [-0.68, 1.84, 1.65], "N253": [-0.28, 3.12, 0.56], "N143": [-0.37, -2.71, -1.62], "N199": [1.06, 0.77, 3.35], "Si189": [0.69, -0.88, 3.33], "N204": [-3.88, 0.19, -0.25], "Si165": [-3.66, 1.4, 0.92], "N145": [-1.19, 2.57, 3.12], "H146": [-1.85, 1.96, 3.6], "N235": [-4.16, 2.99, 0.43], "N207": [-4.84, 0.54, 1.95]}}, "other_routes_in_r²SCAN": ["Its top lies 0.00 eV over the given one's."], "run_times": ["r²SCAN relaxation in our DFT code (253 atoms): 48 s on 16 vCPUs (AMD EPYC).", "r²SCAN single point with a search for lower states in our DFT code, 4 runs (253 to 254 atoms): 81 to 401 s each on 16 vCPUs (AMD EPYC, AMD EPYC 9755).", "sketches of the reaction's routes from a model of springs: 3 s on 2 vCPUs (Intel Xeon).", "searches for saddles and their ends with a learned potential, and not DFT (254 atoms): 44 s on one shared H100.", "r²SCAN single point in our DFT code, 4 runs (254 atoms): 118 to 262 s each on 16 vCPUs (Intel Xeon).", "r²SCAN relaxation of a reaction's end in our DFT code, 7 runs (252 to 254 atoms): 240 to 732 s each on 16 vCPUs (AMD EPYC, AMD EPYC 9755, Intel Xeon, Intel Xeon 6975P-C).", "search of the reaction's routes with the learned potential PET-MAD (254 atoms): 1,170 s on 16 vCPUs (AMD EPYC).", "r²SCAN elastic band in our DFT code, 2 runs (254 atoms): 3,518 to 5,165 s each on 16 vCPUs (AMD EPYC 9755, Intel Xeon).", "r²SCAN single point with a search for lower states in our DFT code (252 atoms): 13 s on one H100.", "HSE06 relaxation in our DFT code (253 atoms): 280 s on 16 vCPUs (AMD EPYC).", "HSE06 single point with a search for lower states in our DFT code (253 atoms): 389 s on 32 vCPUs (AMD EPYC).", "HSE06 relaxation of a reaction's end in our DFT code, 3 runs (252 to 254 atoms): 22 to 30 s each on one H100.", "HSE06 elastic band in our DFT code (254 atoms): 551 s on one H100.", "HSE06 single point with a search for lower states in our DFT code, 4 runs (252 to 254 atoms): 35 to 83 s each on one H100.", "HISS single point with a search for lower states in our DFT code, 4 runs (252 to 254 atoms): 53 to 87 s each on one H100.", "HISS single point with a search for lower states in our DFT code (253 atoms): 376 s on 32 vCPUs (AMD EPYC).", "RPBE single point with a search for lower states in our DFT code, 4 runs (253 to 254 atoms): 102 to 283 s each on 16 vCPUs (AMD EPYC, AMD EPYC 9755, Intel Xeon 6975P-C).", "RPBE single point with a search for lower states in our DFT code (252 atoms): 12 s on one H100.", "r²SCAN+rVV10 single point with a search for lower states in our DFT code, 4 runs (253 to 254 atoms): 123 to 438 s each on 16 vCPUs (AMD EPYC, AMD EPYC 9755).", "r²SCAN+rVV10 single point with a search for lower states in our DFT code (252 atoms): 12 s on one H100.", "LC-ωPBE single point with a search for lower states in our DFT code, 4 runs (252 to 254 atoms): 96 to 210 s each on one H100.", "LC-ωPBE single point with a search for lower states in our DFT code (253 atoms): 68 s on one H200.", "r²SCAN displacements of hydrogen in our DFT code, 3 runs (254 atoms): 907 to 1,019 s each on 16 vCPUs (AMD EPYC 9755)."]}